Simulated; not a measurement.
{"formula": "Na3Ni2OsO6", "space_group": "C2/m", "property": "Bader charges", "method": {"name": "r²SCAN+U (U = 2.4 eV on Ni), with Bader's analysis of the density", "program": "our DFT code", "known_error": "In our tests on over 100 crystals, our DFT code's and VASP's mean charges of an element differed by 0.01 e in the median, and by about 0.3 e at most, in perchlorates, where our DFT code's match a calculation with all the electrons."}, "notes": ["A Bader charge is not an oxidation state: in a salt it's usually smaller, and in an alloy it also counts how the atoms share the space.", "Our own script averages the atoms' charges, and gives any maximum of the density on a bond between two like atoms of a non-metal or metalloid to those atoms.", "The values leave out spin–orbit coupling.", "The remaining notes are on the crystal's structure and ground state.", "The magnetic orders were compared without spin–orbit coupling, which is strong on Os, and can change which is lowest.", "r²SCAN+U can choose the wrong magnetic order, or give one to a crystal that really has none."], "caution": "The crystal's structure or ground state is in some doubt; see the notes after the results.", "structure": {"cell": {"a": 5.292, "b": 9.161, "c": 5.538, "beta": 108.59}, "sites": [["Na", "2a", 0, 0, 0], ["Na", "4g", 0, 0.3269, 0], ["Ni", "4h", 0, 0.1663, 0.5], ["Os", "2d", 0, 0.5, 0.5], ["O", "4i", 0.2516, 0, 0.7031], ["O", "8j", 0.2262, 0.3415, 0.7032]], "relaxed_in": "r²SCAN+U (U = 2.4 eV on Ni)", "starting_structure": "a calculated one from the Open Quantum Materials Database"}, "values": {"mean_charges_e": {"Na": 0.87, "Ni": 1.28, "Os": 2.28, "O": -1.24}, "mean_basin_volumes_Å3": {"Na": 7.5, "Ni": 9.1, "Os": 10.9, "O": 12.6}}, "ground_state": {"method": "r²SCAN+U", "program": "our DFT code", "energy_above_hull_meV_per_atom": 0, "magnetic_order": "antiferromagnetic", "kind_of_order_is_decided_in_this_method": false}, "notes_on_the_results": {"notes": ["The remaining notes are on the crystal's structure and ground state.", "The magnetic order is undecided, since the lowest states are too close to rank with confidence.", "The gap depends on the order: in r²SCAN+U and on the same k-points, another state, with a net moment of 1.0 μB per formula unit, has a gap that is 0.10 eV narrower.", "The crystal has moments on Os, which has no U, and in our tests on such compounds the gap in r²SCAN+U was typically a third of HSE06's."]}, "run_times": {"this_property": ["Our DFT code, r²SCAN+U single point with Bader charges (24 atoms, 144 k-points, spin-polarised): 22 s on 16 vCPUs (AMD EPYC)."]}}